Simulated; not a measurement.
{"formula": "KCdNiCl6", "space_group": "C2", "property": "effective masses", "method": {"name": "r²SCAN+U+rVV10 without spin–orbit coupling or phonons, as the bare bands' conductivity masses, averaged over each edge's carriers at 300 K", "program": "The DFT code and BoltzTraP2 26.3.1"}, "notes": ["A carrier's mass is the harmonic mean over directions.", "The distance to the next band is the least at one k-point, among the states within 0.1 eV of the edge.", "The moments are held in their order, which a real crystal may have lost at 300 K. Another order, even of nearly the same energy, can halve or double a heavy mass.", "Values are capped at 50 mₑ. A heavier mass is only rough, and the interpolation's noise can make it far too light.", "These masses can depend strongly on the U, and with the same U two codes differed by a quarter in one of our tests. Real carriers in such a crystal may hop as small polarons, which are left out.", "The remaining notes are on the crystal's structure and ground state.", "In our tests on five chlorides and bromides, the gap in r²SCAN with a U was up to 1.5 eV too narrow.", "r²SCAN+U+rVV10 can choose the wrong magnetic order, or give one to a crystal that really has none."], "caution": "Some of these results are doubtful; see the notes after them.", "structure": {"cell": {"a": 6.699, "b": 10.636, "c": 6.723, "beta": 93.22}, "sites": [["K", "2a", 0, 0, 0], ["Cd", "2b", 0, 0.6811, 0.5], ["Ni", "2b", 0, 0.3298, 0.5], ["Cl", "4c", 0.1381, 0.481, 0.6978], ["Cl", "4c", 0.1636, 0.1855, 0.6945], ["Cl", "4c", 0.2169, 0.8204, 0.7268]], "relaxed_in": "r²SCAN+U+rVV10 (U = 2.4 eV on Ni)", "starting_structure": "a calculated one from the Alexandria database"}, "values": {"electron_mass_mₑ": 6.6, "electron_masses_by_direction_mₑ": {"along b": 2.3, "at 16° from [101]": "over 50", "at 16° from [10−1]": "over 50"}, "electron_density_of_states_mass_mₑ": 13, "effective_density_of_conduction_states_at_300_K_per_cm3": 1.2e+21, "distance_to_the_next_conduction_band_of_its_spin_eV": 1.79, "hole_mass_mₑ": 18, "hole_masses_by_direction_mₑ": {"along a": 8.8, "along b": 23, "normal to the ab plane": "over 50"}, "hole_density_of_states_mass_mₑ": 16, "effective_density_of_valence_states_at_300_K_per_cm3": 1.7e+21, "distance_to_the_next_valence_band_of_its_spin_eV": 0.0}, "ground_state": {"method": "r²SCAN+U+rVV10", "program": "dft", "energy_above_hull_meV_per_atom": 117, "magnetic_order": "antiferromagnetic", "kind_of_order_is_decided_in_this_method": false}, "notes_on_the_results": {"notes": ["Electrons: 2.26 mₑ along b, 110 at 16° from [101] and 1000 at 16° from [10−1], with a harmonic mean of 6.62. Their density-of-states mass, with all bands and valleys, is 13.0 mₑ. At the edge's own wavevector, the next band of its spin lies 1.87 eV higher. Among the states within 0.1 eV of the edge, that vertical distance falls to about 1.79 eV.", "Holes: 8.85 mₑ along a, 23.1 along b and 120 normal to the ab plane, with a harmonic mean of 18.3. Their density-of-states mass, with all bands and valleys, is 16.4 mₑ. At the edge's own wavevector, the next band of its spin lies 0.07 eV lower. Among the states within 0.1 eV of the edge, that vertical distance falls to zero.", "The gap of these bands, 0.54 eV, is well under HSE06's, 1.53, but HSE06 can overstate the gaps of such compounds, so either may be the nearer.", "The real crystal may be a metal, without these band edges.", "The magnetic cell is twice as large as the crystal's primitive cell. That folds the bands, so the next band can be the same one, brought from another wavevector.", "The remaining notes are on the crystal's structure and ground state.", "The magnetic order is undecided, since the lowest states are too close to rank with confidence."], "on_the_method": {"known_error": "We have no test on magnets or on bands as narrow as its electrons' and holes', whose masses depend strongly on the functional and the U, and whose real carriers often hop as small polarons."}}, "run_times": {"this_property": ["r²SCAN+U+rVV10 single point with band energies, 6 runs (18 atoms, 96 k-points, spin-polarised): from 35 s (bands at 2 k-points) to 4.3 min (bands at 320 k-points) on 16 vCPUs (Intel Xeon), summing to 15 min.", "BoltzTraP2, band interpolation and Boltzmann transport (18 atoms, 22 bands, 501 irreducible k-points): 6 s on 4 vCPUs (AMD EPYC).", "Together these used 4.0 vCPU-hours."]}}